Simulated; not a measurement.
{"formula": "MoMnPt6", "space_group": "P4/mmm", "property": "orbital make-up of the electronic states", "method": {"name": "r²SCAN, with Löwdin's projections of the states", "program": "our DFT code", "known_error": "In our tests on 61 crystals, our DFT code and VASP agreed within 0.05 eV on a centre and 1 point on a share nine times in ten, but another choice of orbitals often changes a share by 10 to 60% of itself, and typically moves a centre by 0.1 eV, or by 0.3 for an early metal's d and 0.7 for a metal's p."}, "notes": ["Our DFT code projects the states on free atoms' orbitals, made orthogonal by Löwdin's method, and our own script averages over energy, so counts and shares are approximate.", "A shell's centre is the mean energy of the middle 80% of its filled states, over all its element's atoms, and its marks are the means around their 10% and 90% points. Its count includes its share of the bonds, so a formally empty shell has one too.", "Energies are from the Fermi level, and states are counted down to −12 eV, or −17 for Mo 4d. A shell may have gaps between its marks, so its centre is a mean and needn't be a level. Weight in a distant band can pull a mark far out, and the centre too.", "Densities of states are of both spins, and are converged to about 5%, except beside narrow peaks and in dips. Those at the Fermi level are averaged over about 0.1 eV, so beside a steep edge they take in its tail.", "The rest of the states lies in shells that aren't named, such as most elements' outer s, or in no orbital, as between the atoms. Most metals' empty p shells aren't projected on, so their neighbours' counts and shares take in part of that weight.", "These states are calculated without spin–orbit coupling, which would split Pt 5d.", "The remaining notes are on the crystal's structure and ground state.", "r²SCAN can give a metal moments that are too large, or that the real one lacks, and can choose the wrong order."], "structure": {"cell": {"a": 3.932, "c": 7.842}, "sites": [["Mo", "1a", 0, 0, 0], ["Mn", "1b", 0, 0, 0.5], ["Pt", "1c", 0.5, 0.5, 0], ["Pt", "1d", 0.5, 0.5, 0.5], ["Pt", "4i", 0, 0.5, 0.2456]], "relaxed_in": "r²SCAN", "starting_structure": "a calculated one, made by putting other elements into a structure from the Materials Project or the Crystallography Open Database and relaxing it with the learned potential PET-OMat"}, "values": {"filled_shells": {"Mo 4d": {"electrons_per_atom": 5.1, "centre_eV": -3.6, "lower_mark_eV": -6.7, "upper_mark_eV": -0.6}, "Mn 3d": {"electrons_per_atom": 5.4, "centre_eV": -3.13, "lower_mark_eV": -5.3, "upper_mark_eV": -1.3}, "Pt 5d": {"electrons_per_atom": 8.9, "centre_eV": -3.8, "lower_mark_eV": -6.3, "upper_mark_eV": -1.2}}, "states_at_the_fermi_level_per_eV_per_atom": 0.54, "mean_states_per_eV_per_atom_in_ranges_from_the_fermi_level": {"−1.5 to 0 eV": 0.82, "−0.3 to 0 eV": 0.71, "0 to 0.3 eV": 0.47, "0 to 1.5 eV": 0.74}, "shares_at_the_fermi_level_percent": {"Pt 5d": 72, "Mo 4d": 21, "Mn 3d": 1, "the rest": 6}, "states_at_the_fermi_level_per_eV_per_atom_of_its_element": {"Mo 4d": 0.9, "Mn 3d": 0.063, "Pt 5d": 0.52}}, "ground_state": {"method": "r²SCAN", "program": "our DFT code", "energy_above_hull_meV_per_atom": 14, "magnetic_order": "ferromagnetic"}, "notes_on_the_results": {"notes": ["Within 1.5 eV of the Fermi level the density of states, per eV and atom and averaged over about 0.1 eV, is highest (1.25) at +0.85 eV. It stays above half of that from +0.53 to +1.23 eV. Within 1.5 eV of the Fermi level it is lowest (0.45) at +0.15 eV."]}, "run_times": {"this_property": ["Our DFT code, r²SCAN single point with density of states (8 atoms, 405 k-points, 2,601-point k-mesh for the density of states, spin-polarised): 28 s on 16 vCPUs (AMD EPYC)."]}}